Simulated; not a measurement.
{"formula": "AlSiAsS", "space_group": "P3m1", "property": "piezoelectric response", "method": {"name": "r²SCAN+rVV10, from the Berry phases and stresses of strained cells, the Born charges and the vibrations at Γ, at 0 K, with the response to a field in r²SCAN", "program": "dft", "known_error": "In our tests of r²SCAN on three crystals like wurtzite, d₃₃ was 2 to 20% from the measured one, and a soft crystal's coefficients, or those whose electrons' and atoms' parts largely cancel, can be much further off."}, "notes": ["The coefficients are the independent ones of one domain, in Voigt's notation, with x along a and y in the plane of a and b. e is for a held strain, and d for a free crystal. Both change sign in the inverted crystal.", "The remaining notes are on the crystal's structure and ground state.", "The gap in r²SCAN+rVV10 is typically 20 to 30% too narrow, by our tests."], "caution": "Some of these results are doubtful; see the notes after them.", "structure": {"cell": {"a": 3.641, "c": 7.882}, "sites": [["Al", "1a", 0, 0, 0], ["Si", "1a", 0, 0, 0.3082], ["As", "1b", "1/3", "2/3", 0.4474], ["S", "1c", "2/3", "1/3", 0.8759]], "relaxed_in": "r²SCAN+rVV10", "starting_structure": "a calculated one from the Alexandria database"}, "values": {"largest_longitudinal_e_C_per_m2": 0.1, "largest_longitudinal_d_pC_per_N": 4.0, "largest_shear_d_pC_per_N": 6.2, "size_of_hydrostatic_d_pC_per_N": 3.3, "largest_longitudinal_g_mV_m_per_N": 81.6, "largest_thickness_coupling_k2_percent": 0.8, "largest_shear_thickness_coupling_k2_percent": 0.6, "largest_clamped_film_e31f_C_per_m2": 0.06, "largest_harvesting_figure_GPa": 0.07, "e_C_per_m2": {"e15": 0.04, "e22": 0.04, "e31": -0.02, "e33": 0.1}, "d_pC_per_N": {"d15": 6.2, "d22": 0.1, "d31": -0.4, "d33": 4.0}, "elastic_constants_GPa": {"C11": 136, "C12": 31.2, "C13": 10.8, "C33": 27.7, "C44": 7.1, "C14": -4.4}}, "ground_state": {"method": "r²SCAN+rVV10", "program": "dft", "energy_above_hull_meV_per_atom": 102, "magnetic_order": "none"}, "notes_on_the_results": {"notes": ["The longitudinal e is largest in size along c, at +0.10 C/m². Of that, +0.03 comes from the electrons with the atoms held, and +0.07 from the atoms' shifts, to which the vibration at 509 cm⁻¹ (50% Si and 41% Al, by kinetic energy) gives +0.08.", "A plate's most nearly longitudinal thickness vibration has a coupling k² of up to 0.8%, with the plate's normal along c. Along it, the static permittivity with the cell held is 5.5, and the stiffness against stretching is 28 GPa. A shear thickness vibration's k² is up to 0.6%, with the normal along (x, y, z) = (0.00, −0.53, 0.85). Its motion is along (x, y, z) = (0.00, 0.32, 0.95), with an e of 0.08 C/m² in size and a stiffness at zero field of 19.5 GPa. The static permittivity along that normal is 6.7.", "In a film that its substrate holds in the plane, the transverse coefficient e₃₁,f, which is the charge on its faces for a stretch in the plane, is up to 0.06 C/m² in size, with the film's normal along (x, y, z) = (0.00, 0.17, 0.99). With that normal, e₃₁,f is −0.06 C/m² for a stretch along (x, y, z) = (1.00, 0.00, 0.00), against −0.04 for one across that. Of the −0.06, +0.10 comes from the electrons with the atoms held, and −0.16 from the atoms' shifts, to which the vibration at 509 cm⁻¹ (50% Si and 41% Al, by kinetic energy) gives −0.13. The harvesting figure e₃₁,f²/ε is up to 0.07 GPa, with the normal along (x, y, z) = (0.00, 0.13, 0.99), where the film's relative permittivity is 5.6.", "In size, the largest longitudinal d is 4.0 pC/N, along c. The largest voltage coefficient g of a plate with electrodes on its faces, which is d over the free crystal's permittivity, both along its normal, is 81.6 mV m/N, along c. The largest shear coefficient of any cut is 6.2 pC/N in size, with the field along any direction normal to c, and the shear in a plane that contains the field. The hydrostatic coefficient, which is the polarisation that an equal pressure on all sides gives, is 3.3 pC/N in size. For a field along the polar axis, in whichever sense gives the larger result, the least of the three principal strain coefficients is −0.4 pC/N. That is no further from zero than its error of 0.8 pC/N, so its sign isn't settled."]}, "run_times": {"this_property": ["r²SCAN+rVV10 finite-difference Γ-point phonons with their ground state (4 atoms, 243 k-points): 20 s on 16 vCPUs (Intel Xeon).", "r²SCAN DFPT permittivity and Born charges with their ground state (4 atoms, 243 k-points, further k-points of its own for the field's response): 28 s on 4 vCPUs (AMD EPYC).", "r²SCAN+rVV10 single point with Berry-phase polarisation, 5 runs (4 atoms, 196 k-points): 8 to 13 s each on 4 vCPUs (Intel Xeon), summing to 54 s.", "Together these used 11 vCPU-minutes."]}}